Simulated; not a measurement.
{"formula": "Cs2RbBr3", "space_group": "P-3m1", "property": "orbital make-up of the electronic states", "method": {"name": "r²SCAN+rVV10, with Löwdin's projections of the states", "program": "our DFT code", "known_error": "In our tests on 61 crystals, our DFT code and VASP agreed within 0.05 eV on a centre and 1 point on a share nine times in ten, but another choice of orbitals often changes a share by 10 to 60% of itself, and typically moves a centre by 0.1 eV, or by 0.3 for an early metal's d and 0.7 for a metal's p."}, "notes": ["Our DFT code projects the states on free atoms' orbitals, made orthogonal by Löwdin's method, and our own script averages over energy, so counts and shares are approximate.", "A shell's centre is the mean energy of the middle 80% of its filled states, over all its element's atoms, and its marks are the means around their 10% and 90% points. Its count includes its share of the bonds, so a formally empty shell has one too.", "Energies are from the valence-band top, and states are counted down to −17 eV. A shell may have gaps between its marks, so its centre is a mean and needn't be a level. Weight in a distant band can pull a mark far out, and the centre too.", "The shares of the highest filled and the lowest empty state are means over any states that are degenerate with them. Those within 0.3 eV can differ, since a flatter band nearby can outweigh that state.", "The empty d shell of Cs isn't projected on, so the other atoms' shares take in part of that weight.", "These states are calculated without spin–orbit coupling, which would split Br 4p, Cs 5p and Rb 4p.", "The remaining notes are on the crystal's structure and ground state.", "The gap of a halide in r²SCAN+rVV10 is typically 25 to 35% too narrow, by our tests."], "caution": "Some of these results are doubtful; see the notes after them.", "values": {"filled_shells": {"Cs 5p": {"electrons_per_atom": 6.0, "centre_eV": -6.26, "lower_mark_eV": -6.4, "upper_mark_eV": -6.2}, "Rb 4p": {"electrons_per_atom": 6.0, "centre_eV": -8.69, "lower_mark_eV": -8.8, "upper_mark_eV": -8.7}, "Br 4p": {"electrons_per_atom": 5.8, "centre_eV": -0.3, "lower_mark_eV": -0.6, "upper_mark_eV": -0.1}}, "shares_within_0.3_eV_of_the_valence_band_top_percent": {"Br 4p": 97, "the rest": 3}, "shares_within_0.3_eV_of_the_conduction_band_bottom_percent": {"Br 4p": 2, "the rest": 98}, "shares_of_the_highest_filled_state_percent": {"Br 4p": 98, "the rest": 2}, "shares_of_the_lowest_empty_state_percent": {"the rest": 100}}, "structure": {"cell": {"a": 5.004, "c": 12.352}, "sites": [["Cs", "2d", "1/3", "2/3", 0.3265], ["Rb", "1a", 0, 0, 0], ["Br", "1b", 0, 0, 0.5], ["Br", "2d", "1/3", "2/3", 0.8473]], "relaxed_in": "r²SCAN+rVV10", "starting_structure": "a calculated one from the Open Quantum Materials Database"}, "ground_state": {"method": "r²SCAN+rVV10", "program": "our DFT code", "energy_above_hull_meV_per_atom": 32, "magnetic_order": "none"}, "notes_on_the_results": {"notes": ["The highest energy at which Cs 5p holds most of the states is −6.15 eV, and the next band begins 5.30 eV above that. The highest energy at which Rb 4p holds most of the states is −8.65 eV, and the next band begins 2.15 eV above that.", "The rest of the states lies in shells that aren't named, such as most elements' outer s, or in no orbital, as between the atoms. At the conduction-band bottom it is so large that the named shells are a poor description. Most metals' empty p shells aren't projected on, so their neighbours' counts and shares take in part of that weight."]}, "run_times": {"this_property": ["Our DFT code, r²SCAN+rVV10 single point with density of states (6 atoms, 108 k-points, 845-point k-mesh for the density of states): 8 s on 16 vCPUs (AMD EPYC)."]}}